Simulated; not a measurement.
{"formula": "TlCaBiI6", "space_group": "P312", "property": "orbital make-up of the electronic states", "method": {"name": "r²SCAN+rVV10, with Löwdin's projections of the states", "program": "our DFT code", "known_error": "In our tests on 61 crystals, our DFT code and VASP agreed within 0.05 eV on a centre and 1 point on a share nine times in ten, but another choice of orbitals often changes a share by 10 to 60% of itself, and typically moves a centre by 0.1 eV, or by 0.3 for an early metal's d and 0.7 for a metal's p."}, "notes": ["Our DFT code projects the states on free atoms' orbitals, made orthogonal by Löwdin's method, and our own script averages over energy, so counts and shares are approximate.", "A shell's centre is the mean energy of the middle 80% of its filled states, over all its element's atoms, and its marks are the means around their 10% and 90% points. Its count includes its share of the bonds, so a formally empty shell has one too.", "Energies are from the valence-band top, and states are counted down to −17 eV. A shell may have gaps between its marks, so its centre is a mean and needn't be a level. Weight in a distant band can pull a mark far out, and the centre too.", "The shares of the highest filled and the lowest empty state are means over any states that are degenerate with them. Those within 0.3 eV can differ, since a flatter band nearby can outweigh that state.", "The rest of the states lies in shells that aren't named, such as most elements' outer s, or in no orbital, as between the atoms. Most metals' empty p shells aren't projected on, so their neighbours' counts and shares take in part of that weight.", "The empty d shell of Ca is projected on for the shares, and not for the counts.", "The d shell of Ca is wide enough to take in part of the neighbours' states, so its weight in the filled states can be too high.", "These states are calculated without spin–orbit coupling, which would split Bi 6p, I 5p and Tl 6p.", "The remaining notes are on the crystal's structure and ground state.", "Without spin–orbit coupling, the gap in r²SCAN+rVV10 of a compound of Pb, Bi or Po can be far wider than the real one, as it is in PbTe and Bi₂Te₃.", "With spin–orbit coupling a gap in r²SCAN+rVV10 is usually too narrow, so it needn't be nearer the real one than the gap without."], "values": {"filled_shells": {"Tl 6s": {"electrons_per_atom": 2.0, "centre_eV": -3.84, "lower_mark_eV": -4.8, "upper_mark_eV": -0.3}, "Tl 6p": {"electrons_per_atom": 0.9, "centre_eV": null, "lower_mark_eV": null, "upper_mark_eV": -1.2}, "Bi 6s": {"electrons_per_atom": 2.0, "centre_eV": -10.27, "lower_mark_eV": -12.6, "upper_mark_eV": -4.5}, "Bi 6p": {"electrons_per_atom": 2.3, "centre_eV": null, "lower_mark_eV": null, "upper_mark_eV": -2.4}, "I 5p": {"electrons_per_atom": 5.4, "centre_eV": -1.41, "lower_mark_eV": -3.0, "upper_mark_eV": -0.5}}, "shares_within_0.3_eV_of_the_valence_band_top_percent": {"I 5p": 76, "Tl 6s": 18, "Bi 6s": 2, "Ca 3d": 2, "Bi 6p": 1, "the rest": 2}, "shares_within_0.3_eV_of_the_conduction_band_bottom_percent": {"Bi 6p": 51, "I 5p": 23, "Tl 6p": 14, "Ca 3d": 1, "the rest": 10}, "shares_of_the_highest_filled_state_percent": {"I 5p": 73, "Tl 6s": 18, "Bi 6s": 6, "Ca 3d": 1, "the rest": 3}, "shares_of_the_lowest_empty_state_percent": {"Bi 6p": 51, "I 5p": 21, "Tl 6p": 18, "the rest": 10}}, "structure": {"cell": {"a": 7.893, "c": 7.39}, "sites": [["Tl", "1a", 0, 0, 0], ["Ca", "1d", "1/3", "2/3", 0.5], ["Bi", "1f", "2/3", "1/3", 0.5], ["I", "6l", 0.3639, 0.0031, 0.7439]], "relaxed_in": "r²SCAN+rVV10", "starting_structure": "a calculated one from the Alexandria database"}, "ground_state": {"method": "r²SCAN+rVV10", "program": "our DFT code", "energy_above_hull_meV_per_atom": 32, "magnetic_order": "none"}, "notes_on_the_results": {"notes": ["Part of Tl 6p lies far down, among the s bands, which pull its lower mark down to −11.8 eV, and can pull its centre too, which comes out at −3.72 eV, so neither is given as a value.", "Part of Bi 6p lies far down, among the s bands, which pull its lower mark down to −10.0 eV, and can pull its centre too, which comes out at −3.58 eV, so neither is given as a value."]}, "run_times": {"this_property": ["Our DFT code, r²SCAN+rVV10 single point with density of states, 2 runs (9 atoms, 4×4×4 k-mesh, 8×8×8 k-mesh for the density of states): 30 to 37 s each on 16 vCPUs (Intel Xeon).", "Of these, the runs added for the analysis of the shells (methods run: r²SCAN+rVV10) used 8.0 vCPU-minutes.", "Of these, the runs added for the analysis of the band edges (methods run: r²SCAN+rVV10) used 9.9 vCPU-minutes.", "A calculation may also rest on runs that weren't added for it."]}}